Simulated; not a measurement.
{"formula": "Mg2InVO6", "space_group": "R3", "property": "band gap under pressure", "method": {"name": "r²SCAN, from cells of slightly less and more volume with the shape and atoms relaxed, at 0 K", "program": "dft", "known_error": "In our tests of r²SCAN on nine mostly stiff crystals without moments, the gap's dE/d ln V was on average 1.0 eV from the measured one and its dE/dP 7 meV per GPa, though a soft crystal's error per GPa can be many times that."}, "notes": ["The remaining notes are on the crystal's structure and ground state.", "In our tests on thirteen oxides of pentavalent V, the gap in r²SCAN was from 13% narrower than the measured one to 30% wider, and more often wider."], "caution": "Some of these results are doubtful; see the notes after them.", "values": {"gap_slope_with_pressure_meV_per_GPa": null, "gap_slope_with_log_volume_eV": null, "least_direct_gap_slope_with_log_volume_eV": -1.21, "hydrostatic_bulk_modulus_GPa": 154}, "structure": {"cell": {"a": 5.16, "c": 13.819}, "sites": [["Mg", "3a", 0, 0, 0], ["Mg", "3a", 0, 0, 0.4955], ["In", "3a", 0, 0, 0.7158], ["V", "3a", 0, 0, 0.2069], ["O", "9b", 0.0104, 0.3711, 0.9304], ["O", "9b", 0.0117, 0.7209, 0.1054]], "relaxed_in": "r²SCAN", "starting_structure": "a calculated one from the Alexandria database"}, "ground_state": {"method": "r²SCAN", "program": "dft", "energy_above_hull_meV_per_atom": 102, "band_gap_eV": 2.19, "magnetic_order": "none"}, "notes_on_the_results": {"notes": ["With 2% less and more volume (steps of 0.02 in ln V), and the shape and atoms relaxed, the pressure changes by +3.26 and −2.90 GPa, which is a bulk modulus of 154 GPa. Each 1% of volume changes a by 0.31% and c by 0.39%.", "The r²SCAN gap changes by +7 meV when squeezed and by −17 meV when stretched. Those make no single slope, as the bottom of the conduction bands moves to another k-point when squeezed. The squeezed side alone gives a dE/d ln V of −0.34 eV and the stretched side −0.83, and neither counts as a result.", "The least direct gap changes by +26 meV when squeezed and by −22 meV when stretched, so its dE/d ln V is −1.21 eV and its dE/dP is 7.8 meV per GPa."]}, "run_times": {"this_property": ["r²SCAN relaxation in a fixed cell, 5 runs (10 atoms, 7×7×7 k-mesh): from 10 s to 13 s (both of those: 5 steps) on 16 vCPUs (AMD EPYC), summing to 58 s.", "r²SCAN single point with band energies, 3 runs (10 atoms, 98 k-points): from 9 s to 21 s (both of those: bands at 43 k-points) on 4 vCPUs, summing to 39 s.", "Together these used 18 vCPU-minutes."]}}